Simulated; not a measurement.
{"material": "Re(0001) on LaInO₃(100) (orthorhombic perovskite structure)", "family": "metal films on oxides and halides", "design": {"metal": "Re(0001)", "substrate": "LaInO3(100)"}, "interface": "Re(0001) on LaInO₃(100) (orthorhombic perovskite structure)", "metal_structure": "hcp", "model": "A clean film on a clean face, at 0 K. It is strained to a common cell with at least six of its atoms to a layer, and never to a smaller one or a multiple of that, even where the two lattices match, so it usually meets the face at many different sites. The work of adhesion is the work to part them, or twice the metal's surface energy if that is less. The contact angle follows from it by the Young–Dupré equation.", "method": "r²SCAN+rVV10 with PAW at 450 eV, in the DFT code. The learned potential PET-MAD searched for the face's reconstruction and the film's placing, and DFT relaxed the lowest that it found, with the ceramic's lower half held and the film's outer layers rigid. There is no dipole correction. Each material's crystal and surface energy, and an insulator's band edges, were calculated once beforehand, and aren't among this design's timed runs.", "check_against_measurements": {"summary": "The work of adhesion was compared with published wetting, mostly read at second hand (Harding 1970, Ogino 1973, Li 1992, Gladkikh 2015, and others). Nearly all is of liquid drops, whose works were divided by 0.78, the median ratio of the liquids' measured tensions to the calculated surface energies. On 46 pairs, changes were 0.73 J/m² off, against 0.84 for predicting none, but changes of substrate alone were no better than predicting none, and Fe, Co and Ni on silica came out about 1 J/m² too low. So the least change is supported only for a change of metal. A single contact angle, fitted to all pairs, does better, at 0.60. Pairs that reacted in the laboratory were left out, though some are allowed here, such as Ti on MgO. The angle was not scored, and the height and the barrier are unchecked. Three pairs that were found later, on Y₂O₃ and BaTiO₃, were missed by 0.4 to 0.6 J/m², and leave those figures nearly as they are. Only 16 of the listed crystals were compared, so the rest are unchecked, as are films of Sb, Bi and compounds.", "properties": {"work of adhesion": {"bar": "missed, with an error in a change of 0.73 J/m² where at most 0.45 was allowed, and 73% of signs right where 80% were needed", "least_change_taken_as_resolved": "0.8 J/m²"}}, "failed": {"a work of adhesion's change between two substrates": "an error in a change of 0.68 J/m², against a bar of 0.45 and 0.60 for predicting no change"}}, "work_of_adhesion_J_per_m2": 2.18, "work_to_part_J_per_m2": 2.18, "work_to_part_before_sides_relax_J_per_m2": 4.31, "work_to_part_by_PET_MAD_J_per_m2": 1.93, "given_back_as_sides_relax_J_per_m2": {"film": 0.15, "ceramic": 1.98}, "contact_angle_degrees": 109, "metal_surface_energy_J_per_m2": 3.21, "ceramic_surface_energy_mean_of_both_faces_J_per_m2": 1.37, "first_layer_above_highest_ceramic_atom_angstrom": 1.25, "first_layer_to_nearest_ceramic_atom": {"Re–O": {"least_angstrom": 2.06, "mean_angstrom": 2.35, "film_atoms": 14, "film_atoms_near_the_least": 11, "near_means_within_angstrom": 0.35}, "Re–La": {"least_angstrom": 3.09, "mean_angstrom": 3.66, "film_atoms": 14, "film_atoms_near_the_least": 5, "near_means_within_angstrom": 0.35}, "Re–In": {"least_angstrom": 2.82, "mean_angstrom": 3.27, "film_atoms": 14, "film_atoms_near_the_least": 8, "near_means_within_angstrom": 0.35}}, "in_the_top_angstrom_of_a_cell_of_the_bare_face": "3 O, 1 La and 2 In", "area_angstrom2": 94.0, "film_principal_strains": [0.0633, -0.0377], "angle_as_laid_between_film_shortest_in_plane_bond_and_face_shortest_repeat_degrees": 0.0, "k_mesh": [5, 2, 1], "electron_barrier_with_HSE06_edges_eV": 1.15, "ceramic_HSE06_gap_on_its_mesh_eV": 4.39, "barrier_range_over_the_middle_atoms_eV": 0.93, "barrier_definition": "The bulk's HSE06 conduction edge, lined up on the electrostatic potential at the slab's middle atoms, less the slab's r²SCAN+rVV10 Fermi level. The range is the span of those atoms' line-ups. That span is between single sites of a thin, relaxed slab, and isn't the mean's error. In 173 test designs the innermost atoms alone moved the mean by at most about 0.25 eV.", "bulk_HSE06_and_r2SCAN_edges_seconds_on_16_CPUs": 162, "crystals": ["LaInO₃ is indexed in Pnma, with a = 5.934 Å, b = 8.219 Å, c = 5.718 Å, as DFT relaxed it. It started from the Crystallography Open Database's entry 2013696, which PET-MAD relaxed first."], "structure_relaxed_by_PET_MAD": {"cell_angstrom": [[0.0, 5.718, 0.0], [-16.438, 0.0, 0.0], [0.0, 0.0, 30.13]], "elements": ["O", "O", "O", "O", "La", "La", "O", "O", "In", "In", "In", "In", "O", "O", "La", "La", "O", "O", "O", "O", "O", "O", "O", "O", "La", "La", "O", "O", "In", "In", "In", "In", "O", "O", "La", "La", "O", "O", "O", "O", "O", "O", "O", "O", "La", "La", "O", "O", "In", "In", "In", "In", "O", "O", "La", "La", "O", "O", "O", "O", "O", "O", "O", "O", "La", "La", "O", "O", "In", "In", "In", "In", "O", "O", "La", "La", "O", "O", "O", "O", "Re", "Re", "Re", "Re", "Re", "Re", "Re", "Re", "Re", "Re", "Re", "Re", "Re", "Re", "Re", "Re", "Re", "Re", "Re", "Re", "Re", "Re", "Re", "Re", "Re", "Re", "Re", "Re", "Re", "Re", "Re", "Re", "Re", "Re", "Re", "Re", "Re", "Re", "Re", "Re", "Re", "Re", "Re", "Re", "Re", "Re", "Re", "Re", "Re", "Re", "Re", "Re", "Re", "Re", "Re", "Re"], "positions_angstrom": [[-4.254, 1.949, 5.5], [-12.473, 1.949, 5.5], [-8.079, 1.949, 5.5], [-16.298, 1.949, 5.5], [-2.056, 2.728, 6.146], [-10.276, 2.728, 6.146], [-6.166, 5.07, 6.036], [-14.385, 5.07, 6.036], [-16.324, 0.088, 6.436], [-8.105, 0.088, 6.436], [-4.227, 0.088, 6.436], [-12.446, 0.088, 6.436], [-2.057, 0.398, 6.503], [-10.276, 0.398, 6.503], [-6.167, 2.8, 6.546], [-14.386, 2.8, 6.546], [-3.632, 4.03, 7.494], [-11.851, 4.03, 7.494], [-0.48, 4.03, 7.493], [-8.699, 4.03, 7.493], [-4.57, 1.062, 8.282], [-12.79, 1.062, 8.282], [-7.757, 1.064, 8.28], [-15.976, 1.064, 8.28], [-2.056, 5.594, 8.975], [-10.276, 5.594, 8.975], [-6.165, 3.534, 9.017], [-14.384, 3.534, 9.017], [-16.404, 2.884, 9.302], [-8.184, 2.884, 9.302], [-4.146, 2.883, 9.303], [-12.365, 2.883, 9.303], [-2.055, 2.26, 9.425], [-10.274, 2.26, 9.425], [-6.165, 0.092, 9.75], [-14.384, 0.092, 9.75], [-3.622, 4.599, 10.513], [-11.841, 4.599, 10.513], [-0.487, 4.599, 10.513], [-8.706, 4.599, 10.513], [-4.655, 1.772, 11.124], [-12.736, 1.799, 11.138], [-7.783, 1.81, 11.167], [-15.924, 1.778, 11.099], [-2.025, 2.977, 12.21], [-10.278, 3.007, 11.975], [-6.196, 5.174, 12.282], [-14.358, 5.188, 12.21], [-0.032, 0.061, 12.236], [-8.261, 0.042, 12.27], [-4.08, 0.058, 12.254], [-12.29, 0.032, 12.248], [-2.06, 0.638, 12.437], [-10.269, 0.698, 12.464], [-6.156, 2.781, 12.655], [-14.374, 2.798, 12.575], [-3.668, 4.198, 13.652], [-11.801, 4.085, 13.606], [-0.448, 4.207, 13.631], [-8.711, 4.119, 13.687], [-4.607, 1.263, 14.03], [-12.632, 1.222, 14.023], [-7.922, 1.227, 14.093], [-15.928, 1.306, 13.937], [-2.022, 5.705, 14.885], [-10.329, 5.751, 14.808], [-6.1, 3.376, 14.972], [-14.397, 3.424, 14.825], [-0.038, 2.813, 15.434], [-8.206, 2.847, 15.492], [-3.963, 2.869, 15.421], [-12.438, 2.778, 15.466], [-2.023, 2.268, 14.694], [-10.343, 2.363, 15.742], [-6.216, 5.671, 15.098], [-14.377, 5.691, 15.079], [-4.195, 5.888, 16.693], [-12.087, 5.357, 16.475], [0.017, 5.498, 16.393], [-8.876, 5.629, 16.758], [-12.761, 9.711, 17.978], [-12.833, 6.705, 17.934], [-10.449, 8.274, 17.976], [-8.059, 9.928, 18.0], [-10.528, 5.43, 18.057], [-8.024, 7.105, 17.98], [-5.772, 8.683, 18.031], [-3.36, 10.182, 17.926], [-5.721, 5.839, 18.111], [-3.376, 7.361, 17.961], [-1.086, 8.982, 18.063], [-1.034, 6.2, 18.02], [-15.086, 7.887, 18.069], [-15.23, 4.904, 18.053], [-13.546, 8.113, 20.237], [-13.559, 5.249, 20.186], [-11.229, 6.868, 20.086], [-8.879, 8.466, 20.096], [-11.223, 9.685, 20.131], [-8.865, 5.624, 20.203], [-6.514, 7.254, 20.174], [-4.169, 8.847, 20.101], [-6.526, 10.079, 20.157], [-4.151, 5.993, 20.195], [-1.831, 7.65, 20.217], [-1.829, 10.517, 20.13], [-15.926, 6.42, 20.135], [-15.928, 9.272, 20.182], [-12.794, 9.538, 22.405], [-12.794, 6.679, 22.405], [-10.445, 8.313, 22.405], [-8.097, 9.946, 22.405], [-10.445, 5.454, 22.405], [-8.097, 7.088, 22.405], [-5.749, 8.721, 22.405], [-3.4, 10.355, 22.405], [-5.749, 5.862, 22.405], [-3.4, 7.496, 22.405], [-1.052, 9.13, 22.405], [-1.052, 6.271, 22.405], [-15.142, 7.904, 22.405], [-15.142, 5.046, 22.405], [-13.576, 8.04, 24.63], [-13.576, 5.182, 24.63], [-11.228, 6.815, 24.63], [-8.88, 8.449, 24.63], [-11.228, 9.674, 24.63], [-8.88, 5.59, 24.63], [-6.532, 7.224, 24.63], [-4.183, 8.857, 24.63], [-6.532, 10.082, 24.63], [-4.183, 5.998, 24.63], [-1.835, 7.632, 24.63], [-1.835, 10.491, 24.63], [-15.925, 6.407, 24.63], [-15.925, 9.266, 24.63]]}, "structure_relaxed_by_DFT": {"cell_angstrom": [[0.0, 5.718, 0.0], [-16.438, 0.0, 0.0], [0.0, 0.0, 30.13]], "elements": ["O", "O", "O", "O", "La", "La", "O", "O", "In", "In", "In", "In", "O", "O", "La", "La", "O", "O", "O", "O", "O", "O", "O", "O", "La", "La", "O", "O", "In", "In", "In", "In", "O", "O", "La", "La", "O", "O", "O", "O", "O", "O", "O", "O", "La", "La", "O", "O", "In", "In", "In", "In", "O", "O", "La", "La", "O", "O", "O", "O", "O", "O", "O", "O", "La", "La", "O", "O", "In", "In", "In", "In", "O", "O", "La", "La", "O", "O", "O", "O", "Re", "Re", "Re", "Re", "Re", "Re", "Re", "Re", "Re", "Re", "Re", "Re", "Re", "Re", "Re", "Re", "Re", "Re", "Re", "Re", "Re", "Re", "Re", "Re", "Re", "Re", "Re", "Re", "Re", "Re", "Re", "Re", "Re", "Re", "Re", "Re", "Re", "Re", "Re", "Re", "Re", "Re", "Re", "Re", "Re", "Re", "Re", "Re", "Re", "Re", "Re", "Re", "Re", "Re", "Re", "Re"], "positions_angstrom": [[-4.254, 1.949, 5.5], [-12.473, 1.949, 5.5], [-8.079, 1.949, 5.5], [-16.298, 1.949, 5.5], [-2.056, 2.728, 6.146], [-10.276, 2.728, 6.146], [-6.166, 5.07, 6.036], [-14.385, 5.07, 6.036], [-16.324, 0.088, 6.436], [-8.105, 0.088, 6.436], [-4.227, 0.088, 6.436], [-12.446, 0.088, 6.436], [-2.057, 0.398, 6.503], [-10.276, 0.398, 6.503], [-6.167, 2.8, 6.546], [-14.386, 2.8, 6.546], [-3.632, 4.03, 7.494], [-11.851, 4.03, 7.494], [-0.48, 4.03, 7.493], [-8.699, 4.03, 7.493], [-4.57, 1.062, 8.282], [-12.79, 1.062, 8.282], [-7.757, 1.064, 8.28], [-15.976, 1.064, 8.28], [-2.056, 5.594, 8.975], [-10.276, 5.594, 8.975], [-6.165, 3.534, 9.017], [-14.384, 3.534, 9.017], [-16.404, 2.884, 9.302], [-8.184, 2.884, 9.302], [-4.146, 2.883, 9.303], [-12.365, 2.883, 9.303], [-2.055, 2.26, 9.425], [-10.274, 2.26, 9.425], [-6.165, 0.092, 9.75], [-14.384, 0.092, 9.75], [-3.622, 4.599, 10.513], [-11.841, 4.599, 10.513], [-0.487, 4.599, 10.513], [-8.706, 4.599, 10.513], [-4.645, 1.779, 11.116], [-12.735, 1.8, 11.13], [-7.785, 1.799, 11.153], [-15.918, 1.782, 11.086], [-2.022, 2.977, 12.187], [-10.295, 3.01, 11.992], [-6.19, 5.18, 12.24], [-14.361, 5.195, 12.192], [-0.033, 0.071, 12.226], [-8.266, 0.042, 12.273], [-4.069, 0.064, 12.249], [-12.286, 0.038, 12.248], [-2.056, 0.641, 12.386], [-10.267, 0.709, 12.464], [-6.174, 2.794, 12.617], [-14.364, 2.808, 12.57], [-3.657, 4.222, 13.66], [-11.812, 4.094, 13.579], [-0.428, 4.21, 13.61], [-8.72, 4.118, 13.661], [-4.618, 1.282, 13.986], [-12.648, 1.232, 14.008], [-7.897, 1.224, 14.085], [-15.937, 1.338, 13.904], [-1.991, 5.72, 14.884], [-10.346, 5.748, 14.814], [-6.11, 3.395, 14.918], [-14.389, 3.406, 14.833], [-0.069, 2.833, 15.417], [-8.212, 2.85, 15.467], [-3.964, 2.857, 15.379], [-12.444, 2.766, 15.491], [-2.037, 2.264, 14.625], [-10.348, 2.384, 15.657], [-6.175, 5.672, 15.064], [-14.404, 5.676, 15.03], [-4.145, 5.852, 16.711], [-12.102, 5.306, 16.448], [0.023, 5.6, 16.343], [-8.868, 5.608, 16.784], [-12.775, 9.723, 18.004], [-12.83, 6.674, 17.916], [-10.462, 8.298, 17.989], [-8.064, 9.89, 18.03], [-10.522, 5.451, 18.093], [-8.058, 7.111, 17.998], [-5.773, 8.677, 18.033], [-3.33, 10.154, 17.985], [-5.716, 5.831, 18.113], [-3.388, 7.402, 17.954], [-1.041, 9.009, 18.048], [-1.018, 6.245, 18.05], [-15.027, 7.935, 18.144], [-15.247, 4.976, 18.079], [-13.52, 8.144, 20.21], [-13.562, 5.288, 20.145], [-11.214, 6.904, 20.087], [-8.888, 8.473, 20.114], [-11.207, 9.724, 20.137], [-8.858, 5.625, 20.176], [-6.51, 7.262, 20.14], [-4.191, 8.838, 20.119], [-6.507, 10.108, 20.143], [-4.161, 5.995, 20.148], [-1.826, 7.706, 20.17], [-1.819, 10.566, 20.139], [-15.923, 6.472, 20.17], [-15.928, 9.342, 20.202], [-12.81, 9.505, 22.406], [-12.81, 6.646, 22.406], [-10.462, 8.279, 22.406], [-8.114, 9.913, 22.406], [-10.462, 5.421, 22.406], [-8.114, 7.054, 22.406], [-5.765, 8.688, 22.406], [-3.417, 10.321, 22.406], [-5.765, 5.829, 22.406], [-3.417, 7.463, 22.406], [-1.069, 9.096, 22.406], [-1.069, 6.237, 22.406], [-15.159, 7.871, 22.406], [-15.159, 5.012, 22.406], [-13.593, 8.007, 24.631], [-13.593, 5.148, 24.631], [-11.245, 6.782, 24.631], [-8.896, 8.416, 24.631], [-11.245, 9.641, 24.631], [-8.896, 5.557, 24.631], [-6.548, 7.19, 24.631], [-4.2, 8.824, 24.631], [-6.548, 10.049, 24.631], [-4.2, 5.965, 24.631], [-1.852, 7.599, 24.631], [-1.852, 10.458, 24.631], [-15.941, 6.374, 24.631], [-15.941, 9.232, 24.631]]}, "notes_on_the_results": {"warnings": ["The ceramic's top, from which the height is taken, is at its highest O, and 0.64 Å above the bare face's. Of the atoms in its outer 1 Å, 4 of 6 O have risen by 0.20 to 0.65 Å, 4 of 4 In have risen by 0.18 to 0.29 Å, 1 of 6 O has sunk by 0.98 Å and 2 of 2 La have sunk by 0.43 to 0.46 Å. The rest have kept their heights within 0.1 Å.", "Relaxed from where they part, the two sides would give 2.30 J/m². The work to part is less, since a side lies lower when it's relaxed as it was first made."]}, "run_times": ["search of a film's placings with PET-MAD (136 atoms): 127 s on 16 vCPUs (AMD EPYC).", "r²SCAN+rVV10 relaxation of a slab, 5 runs (56 to 136 atoms): 71 to 2,303 s each on 16 vCPUs (AMD EPYC).", "r²SCAN+rVV10 levels of a slab (136 atoms): 147 s on 16 vCPUs (AMD EPYC)."]}